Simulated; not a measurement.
{"formula": "Sc11Rh4In9", "space_group": "Cmmm", "property": "relaxed structure and formation energy", "method": {"name": "r²SCAN", "program": "dft", "known_error": "On alloys and other crystals with few anions or none in our tests, it missed measured formation enthalpies by 0.05 eV per atom and volumes by 1.5% on average. Its competing phases and elements may have used any of our builds. Put on one zero, their energies agreed within 0.13 meV per atom in nine of ten, but about one magnetic run in fifty ended in another state."}, "notes": ["A learned potential took the relaxation's first steps, and DFT finished it. No distortion of lower symmetry was looked for, except any that an order of spins or orbitals brings, so the crystal may be unstable against one.", "The hull is built from a list of measured and predicted phases of these elements, in the same method. Most of those were relaxed by a learned potential and then loosely by DFT, which in a few left the potential's cell as it was.", "In our tests the cohesive energies of 22 transition metals missed by 0.4 eV per atom on average, and a compound carries its elements' errors in proportion.", "The states at the Fermi level are averaged over about 0.1 eV.", "A label such as Sc1 counts that element's sites, in the structure's order.", "The formation energy is relative to hcp Sc (ferromagnetic in r²SCAN, unlike the real metal; the moments lower that metal by about 40 meV per Sc atom), fcc Rh and tetragonal In.", "Our list of phases has no other structure of this formula, so none was compared."], "caution": "Some of these results are doubtful; see the notes after them.", "values": {"formation_energy_eV_per_atom": -0.753, "energy_above_hull_meV_per_atom": 0, "cohesive_energy_eV_per_atom": 4.41, "band_gap_eV": 0.0, "states_at_fermi_level_per_eV_per_atom": 0.44, "unenhanced_sommerfeld_coefficient_mJ_per_K2_per_mol_of_atoms": 1.04, "density_g_per_cm3": 6.5, "volume_Å3_per_atom": 20.65, "magnetic_order": "ferromagnetic", "kind_of_order_is_decided_in_this_method": false, "net_moment_μB_per_formula_unit": 0.9, "dimensions_of_bonding": 3, "is_polar": false, "nearest_neighbours_Å": {"Sc–Rh": 2.62, "Rh–In": 2.9, "Sc–In": 3.01}, "neighbours": {"Sc1": "8 In at 3.05 Å and 4 Sc (2 at 3.32 and 2 at 3.36 Å) [cuboctahedron]", "Sc2 and Sc4": "4 Rh at 2.77 Å, 6 In at 3.13 to 3.26 Å and 2 Sc at 3.36 Å", "Sc3": "8 In (4 at 3.12 and 4 at 3.21 Å) and 5 Sc (1 at 3.32, 2 at 3.36 and 2 at 3.46 Å)", "Sc5": "2 Rh at 2.62 Å (80° apart), 6 In (2 at 3.01, 2 at 3.04 and 2 at 3.22 Å) and 4 Sc (2 at 3.36, 1 at 3.38 and 1 at 3.46 Å)", "Rh": "6 Sc (2 at 2.62 and 4 at 2.77 Å) and 3 In (1 at 2.90, 1 at 2.94 and 1 at 3.03 Å)", "In1": "4 Rh at 3.03 Å, 8 Sc (4 at 3.13 and 4 at 3.15 Å) and 2 In at 3.36 Å", "In2": "1 Rh at 2.94 Å, 3 In (1 at 2.99 and 2 at 3.36 Å) and 8 Sc at 3.04 to 3.26 Å [distorted anticuboctahedron]", "In3": "1 Rh at 2.90 Å, 8 Sc at 3.01 to 3.24 Å and 3 In (1 at 3.02 and 2 at 3.36 Å) [distorted anticuboctahedron]"}, "shortest_distances_of_other_pairs_Å": {"Rh–Rh": 3.36}, "lowest_mixture_of_other_formulas": [{"formula": "Sc5Rh2In4", "space_group": "Pbam", "share_of_atoms": 0.917, "formation_energy_eV_per_atom": -0.769, "structure_is_from": "the Materials Project"}, {"formula": "ScIn", "space_group": "P4/mmm", "share_of_atoms": 0.083, "formation_energy_eV_per_atom": -0.556, "structure_is_from": "the Materials Project"}], "energy_above_that_mixture_meV_per_atom": -2}, "structure": {"cell": {"a": 14.037, "b": 21.009, "c": 3.361}, "sites": [["Sc", "2a", 0, 0, 0], ["Sc", "4g", 0.3118, 0, 0], ["Sc", "4i", 0, 0.1578, 0], ["Sc", "4i", 0, 0.3732, 0], ["Sc", "8p", 0.2461, 0.1697, 0], ["Rh", "8q", 0.1523, 0.3977, 0.5], ["In", "2c", 0.5, 0, 0.5], ["In", "8q", 0.1064, 0.2611, 0.5], ["In", "8q", 0.146, 0.0718, 0.5]], "relaxed_in": "r²SCAN", "before_relaxation": {"source": "a calculated one from the Alexandria database", "space_group": "Cmmm", "cell": {"a": 14.028, "b": 20.941, "c": 3.423}, "sites": [["Sc", "2a", 0, 0, 0], ["Sc", "4g", 0.311, 0, 0], ["Sc", "4i", 0, 0.1582, 0], ["Sc", "4i", 0, 0.3725, 0], ["Sc", "8p", 0.2473, 0.1695, 0], ["Rh", "8q", 0.1515, 0.3982, 0.5], ["In", "2c", 0.5, 0, 0.5], ["In", "8q", 0.1071, 0.2598, 0.5], ["In", "8q", 0.1448, 0.0725, 0.5]]}}, "notes_on_the_results": {"notes": ["The relaxed crystal is itself among the listed phases, one from Alexandria.", "The magnetic order is undecided, since the lowest states are too close to rank with confidence. DFT often gives a metal weak moments that the real one lacks, so this one's may not be real."]}, "run_times": {"relaxation_and_ground_state": ["The learned potential PET-MAD, first guess at the structure, which DFT may not use (24 atoms): 20 s on 4 vCPUs (AMD EPYC).", "r²SCAN single point, 2 runs (24 atoms): 31 s (64 k-points, light settings) and 69 s (24 k-points, spin-polarised) on 4 vCPUs (Intel Xeon).", "r²SCAN single point, 14 runs (spin-polarised): from 21 s (24 atoms, 64 k-points, light settings) to 8.1 min (96 atoms, 16 k-points, light settings) on 16 vCPUs, summing to 24 min.", "r²SCAN relaxation, 4 runs (spin-polarised, 4 steps): from 35 s (24 atoms, 99 k-points) to 3.1 min (48 atoms, 96 k-points) on 16 vCPUs, summing to 8.2 min.", "r²SCAN single point, 5 runs (spin-polarised, light settings): from 2.3 min (48 atoms, 40 k-points) to 21 min (96 atoms, 16 k-points) on 16 vCPUs, summing to 37 min.", "r²SCAN single point with band energies (24 atoms, 192 k-points, bands at 104 k-points, spin-polarised): 2.7 min on 16 vCPUs (Intel Xeon).", "Together these used 19 vCPU-hours."]}}